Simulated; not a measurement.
{"formula": "NpCl3F", "space_group": "C2/m", "property": "relaxed structure and formation energy", "method": {"name": "r²SCAN+rVV10", "program": "dft", "known_error": "On compounds of Pa to Cm in our tests, with or without rVV10, it missed over 50 measured formation enthalpies by 0.07 to 0.08 eV per atom and 147 volumes by 2.2% on average."}, "notes": ["A learned potential took the relaxation's first steps, and DFT finished it. No distortion of lower symmetry was looked for, except any that an order of spins or orbitals brings, so the crystal may be unstable against one.", "The values with spin–orbit coupling rest on a further run, with no atom moved and the spins started along c. All the others leave it out. With Pa to Cm we haven't tested the coupling's effect on the formation energy against measurement, and it can differ much between functionals and between programs.", "The hull is built from a list of measured and predicted phases of these elements, in the same method. Most of those were relaxed by a learned potential and then loosely by DFT, which in a few left the potential's cell as it was.", "In our tests the cohesive energies of Th to Cm missed by up to 1 eV per atom.", "A label such as Cl1 counts that element's sites, in the structure's order.", "The formation energy is relative to α-Np, Cl₂ molecules and F₂ molecules.", "Our list of phases has no other structure of this formula, so none was compared.", "A partly filled 5f shell has several states in r²SCAN, and a calculation can end in one that is up to 0.1 eV per atom above the lowest, with another gap and another ranking of the magnetic orders.", "The moments on neptunium are the spins alone, without the orbital moment, which opposes the spin and is usually as large or larger. The real moments on neptunium, and their order, may be quite different, or they may vanish.", "Neptunium has no stable isotope, so this crystal is radioactive.", "r²SCAN+rVV10 can choose the wrong magnetic order, or give one to a crystal that really has none."], "caution": "Some of these results are doubtful; see the notes after them.", "values": {"formation_energy_eV_per_atom": -2.601, "energy_above_hull_meV_per_atom": 36, "cohesive_energy_eV_per_atom": 4.55, "band_gap_eV": 1.17, "gap_is_direct": false, "least_direct_gap_eV": 1.21, "density_g_per_cm3": 5.16, "volume_Å3_per_atom": 23.34, "magnetic_order": "ferromagnetic", "kind_of_order_is_decided_in_this_method": true, "net_moment_μB_per_formula_unit": 3.0, "formation_energy_with_spin_orbit_eV_per_atom": -2.598, "band_gap_with_spin_orbit_eV": 1.11, "dimensions_of_bonding": 2, "is_polar": false, "nearest_neighbours_Å": {"Np–F": 2.0, "Np–Cl": 2.68}, "neighbours": {"Np": "1 F at 2.00 Å and 6 Cl at 2.68 to 2.98 Å [1 more Cl at 3.36 Å]", "Cl1": "2 Np at 2.68 and 2.98 Å (110° apart)", "Cl2": "2 Np at 2.70 and 2.73 Å (106° apart)", "F": "1 Np at 2.00 Å"}, "lowest_mixture_of_other_formulas": [{"formula": "NpCl4", "space_group": "I4_1/a", "share_of_atoms": 0.75, "formation_energy_eV_per_atom": -2.186, "structure_is_by_analogy": true}, {"formula": "NpF4", "space_group": "C2/c", "share_of_atoms": 0.25, "formation_energy_eV_per_atom": -3.992, "structure_is_from": "the Materials Project"}], "energy_above_that_mixture_meV_per_atom": 36}, "structure": {"cell": {"a": 10.482, "b": 8.396, "c": 5.484, "beta": 104.71}, "sites": [["Np", "4i", 0.2076, 0, 0.4229], ["Cl", "4i", 0.0836, 0, 0.7942], ["Cl", "8j", 0.1294, 0.3, 0.259], ["F", "4i", 0.3457, 0, 0.2286]], "relaxed_in": "r²SCAN+rVV10", "before_relaxation": {"source": "a calculated one, made by putting other elements into a structure from the Materials Project or the Crystallography Open Database and relaxing it with the learned potential PET-OMat", "space_group": "C2/m", "cell": {"a": 10.739, "b": 8.448, "c": 6.844, "beta": 94.6}, "sites": [["Np", "4i", 0.1971, 0, 0.4491], ["Cl", "4i", 0.0497, 0, 0.7421], ["Cl", "8j", 0.1413, 0.3064, 0.3366], ["F", "4i", 0.3006, 0, 0.2168]]}}, "notes_on_the_results": {"notes": ["A run with spin–orbit coupling can settle in several states, so it was started both afresh and from the saved density of a run without the coupling. The start from the density gives the values with the coupling, since it ended 116 meV per Np atom below the fresh start, which had a gap of 1.10 eV. These starts can't rule out a still lower state. Each run that read the density was on the DFT code, and its time includes a repeat of the run that saved it.", "The crystal's relaxation moved far from the starting structure.", "Through its 6 Cl and 1 F, Np shares edges with 3 Np.", "The strongest bonds, judged by their lengths, form layers, and the shortest contact between those is Cl–F at 3.15 Å.", "The NpCl₄ in the mixture lies 5 meV per atom below a measured form, which is in space group I4_1/amd (COD 4031207).", "The band gap is indirect, from the zone-boundary point k = (1, 0, −0.5) to the zone-boundary point k = (1, 0, 0). Both edges of the gap belong to the majority spin. The least direct gap within one spin lies at a point near k = (0.94, 0, −0.16). r²SCAN puts the filled 5f levels of neptunium too high and the empty ones too low, so the real gap may be much wider than r²SCAN's, as it was by 1.5 to 2 eV in our tests of three dioxides. Here k is in the reciprocal axes of the conventional cell."]}, "run_times": {"relaxation_and_ground_state": ["r²SCAN+rVV10 single point, 4 runs (spin-polarised): from 21 s (20 atoms, 16 k-points, light settings) to 36 s (40 atoms, 8 k-points, light settings) on 16 vCPUs (AMD EPYC), summing to 2.0 min.", "r²SCAN+rVV10 single point, 23 runs: from 29 s (10 atoms, 30 k-points, light settings) to 9.1 min (20 atoms, 36 k-points, spin-polarised, light settings) on 4 vCPUs, summing to 58 min.", "r²SCAN+rVV10 single point, 2 runs (spin-polarised): 17 s (20 atoms, 96 k-points) and 26 s (40 atoms, 48 k-points) on one H100 GPU.", "r²SCAN+rVV10 relaxation, 2 runs (10 atoms, spin-polarised): 38 s (90 k-points, 13 steps) and 56 s (75 k-points, 19 steps) on one H100 GPU.", "r²SCAN+rVV10 single point with band energies, 3 runs (10 atoms, spin-polarised): from 1.8 min (30 k-points, bands at 16 k-points) to 5.4 min (192 k-points, bands at 32 k-points) on 4 vCPUs (Intel Xeon), summing to 10 min.", "r²SCAN+rVV10+SOC single point with band energies, 2 runs (10 atoms, 30 k-points, bands at 16 k-points): 4.4 to 4.8 min each on 4 vCPUs (Intel Xeon).", "Together these used 5.7 vCPU-hours and 2.3 min of an H100."]}}